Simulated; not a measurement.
{"formula": "RbGdMo2O8", "space_group": "P-3m1", "property": "electric field gradients and quadrupole couplings", "method": {"name": "r²SCAN", "program": "dft", "known_error": "In our tests on 74 crystals, none a known magnet or with a U, 83 quadrupole couplings lay typically 10% from the measured ones, but small ones can be far off, and in four salts with nearly degenerate d orbitals Fe's Mössbauer splittings were mostly 1.6 to 3 times too large."}, "notes": ["The gradients are for atoms at rest. Vzz is the tensor's principal value of largest size. A coupling is the size of eQVzz/h, for the isotope's tabulated quadrupole moment Q (Stone, IAEA, INDC(NDS)-0833, 2021). A site's number counts its element's sites in the structure's order.", "Spin–orbit coupling is left out, which can move the gradients at and beside Gd. In our tests it moved some heavy elements' by next to nothing, and Bi's in Bi₂Se₃ by over half.", "The gradient at Gd is less sure than the known error says: in our tests on three metals, Gd's was 0.4 to 1.6 times the measured one.", "The gradients are those of the magnetic state, whose order, uneven filling of the orbitals or slight distortion can give a site a gradient or an asymmetry that the structure's symmetry forbids. Where it makes a site's atoms differ, the largest is given. An NQR line leaves out the hyperfine field of that order, which would split it.", "The remaining notes are on the crystal's structure and ground state.", "In a wide-gap oxide of Ti, V, Nb, Ta, Mo or W, the gap in r²SCAN is typically 0 to 15% below the measured edge of absorption, by our tests.", "r²SCAN can choose the wrong magnetic order, or give one to a crystal that really has none."], "caution": "The crystal's structure or ground state is in some doubt; see the notes after the results.", "structure": {"cell": {"a": 6.009, "c": 7.753}, "sites": [["Rb", "1a", 0, 0, 0], ["Gd", "1b", 0, 0, 0.5], ["Mo", "2d", "1/3", "2/3", 0.2418], ["O", "2d", "1/3", "2/3", 0.0198], ["O", "6i", 0.1714, 0.8286, 0.3163]], "relaxed_in": "r²SCAN", "starting_structure": "a calculated one from the Open Quantum Materials Database"}, "values": {"sites": {"Rb": {"Vzz_1e21_V_per_m2": -4.16, "asymmetry": 0.0, "Vzz_axis": "along c", "isotope": "87Rb", "quadrupole_coupling_size_MHz": 13.4, "highest_NQR_line_MHz": 6.71}, "Gd": {"Vzz_1e21_V_per_m2": -10.1, "asymmetry": 0.0, "isotope": "155Gd", "quadrupole_coupling_size_MHz": 309, "highest_NQR_line_MHz": 155}, "Mo": {"Vzz_1e21_V_per_m2": 1.06, "asymmetry": 0.0, "isotope": "95Mo", "quadrupole_coupling_size_MHz": 0.563, "highest_NQR_line_MHz": 0.169}, "O1": {"Vzz_1e21_V_per_m2": 0.36, "asymmetry": 0.0, "isotope": "17O", "quadrupole_coupling_size_MHz": 0.22, "highest_NQR_line_MHz": 0.066}, "O2": {"Vzz_1e21_V_per_m2": 2.43, "asymmetry": 0.47, "isotope": "17O", "quadrupole_coupling_size_MHz": 1.51, "highest_NQR_line_MHz": 0.435}}}, "ground_state": {"method": "r²SCAN", "program": "dft", "energy_above_hull_meV_per_atom": 38, "magnetic_order": "ferromagnetic", "kind_of_order_is_decided_in_this_method": false}, "notes_on_the_results": {"notes": ["The remaining notes are on the crystal's structure and ground state.", "The crystal lies 38 meV per atom above another structure of this formula, one from the Materials Project in space group Pbcn.", "The magnetic order is undecided, since the lowest states are too close to rank with confidence.", "The gap depends on the order: in r²SCAN and on the same k-points, another state, with opposed spins and no net moment, has a gap that is 0.06 eV wider."]}, "run_times": {"this_property": ["r²SCAN single point with electric field gradients (12 atoms, 144 k-points, spin-polarised): 57 s on 4 vCPUs (Intel Xeon)."]}}